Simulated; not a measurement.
{"fragment": "Ru(tmm)", "formula": "RuC4H6", "abbreviations": {"tmm": "trimethylenemethane, C4H6"}, "face": "RuAl(110)", "about": "Part of a network of reactions for the thermal atomic layer deposition of RuAl on itself. The slab was cut from the crystal at rev-vdW-DF2's lattice (a = 2.993 Å), and is 6.3 Å thick, with its lowest 50% of atoms held and Al and Ru outermost. In rev-vdW-DF2 its surface energy is 42% above that of the lowest face that was tried, (100), at chemical potentials midway between those of the film's equilibria with its two neighbouring solids. In rev-vdW-DF2's tests of this slab with Cl, CO and an adatom, a finer k-mesh than the energies' moved an energy of adsorption by up to 0.007 eV (0.4%), a wider cell (where the site was the same) by 0.01 eV (0.6%), and more held layers by 0.05 eV (2.7%), where the percentages are of those energies' mean size. The clean slab has no moment in rev-vdW-DF2, but r²SCAN+rVV10 has a magnetic state that is 1 meV an atom lower, which isn't used.", "method": "Plane-wave PAW DFT. rev-vdW-DF2 made the structures and vibrations, from starts that learned potentials proposed, and r²SCAN+rVV10, optB88-vdW and RPBE are single points on those structures. optB88-vdW is close kin to rev-vdW-DF2, so their agreement shows little, and RPBE has no dispersion, so it binds large fragments too weakly. A star marks what is adsorbed. Each fragment is alone in its cell on a clean face, where a film that grows is crowded and rough. Energies are electronic, with no zero-point energy unless they say so. The slab is Al32Ru32, with its lowest 32 atoms held, in a cell of 1.01 nm² by 22.5 Å, with a dipole correction. Its k-mesh is 2×2 shifted for structures and 3×3 for energies, which are extrapolated from a Gaussian smearing of 0.2 eV. Each energy had a search for lower electronic states. rev-vdW-DF2's also tested for a magnet, and the other methods have spin only where it found one. Free molecules and solids were relaxed in rev-vdW-DF2 too, in cells and meshes of their own, and each method has one cutoff for them and the slab. Atoms count as bonded within 1.22 times the sum of their covalent radii plus 0.1 Å, and hollows of different stacking aren't told apart. Wavenumbers are with the slab held still, so by the reduced mass the stretch of a bond to one of its atoms is too low, by up to about half where that atom is much the lighter.", "search": "The learned potential PET-MAD relaxed 112 starts, which were made by docking it at random sites. It then tried 96 changes to the lowest. Another learned potential relaxed 144 more starts. DFT relaxed 5 of the proposed structures.", "known_errors": ["Against 9 binding energies of H, O and small molecules on Ru, Rh and Ir, derived from measurements, the mean absolute error was 0.33 eV (29% of the mean size) in rev-vdW-DF2, 0.49 (43%) in r²SCAN+rVV10, 0.33 (29%) in optB88-vdW and 0.29 (25%) in RPBE. In rev-vdW-DF2, all of them were too strong. RPBE's error is mostly that of NH₃ and two alkanes, which it binds too weakly or not at all. In rev-vdW-DF2, 7 differences between them of over 0.2 eV (0.61 on average) were 25% off, and 100% had the right sign. So rev-vdW-DF2 missed our pass mark (0.2 eV and 25%, with differences under 50% off and 85% right in sign). Trends between faces are barely tested. No measured case had a halogen, a precursor or a large ligand, or was on Mo or a compound.", "In all 26 whole reactions that were checked against tabulated enthalpies (of metal halides, carbonyls and RuO₄), all four methods put the way from the gaseous precursor to the film too far uphill, by a mean 1.6 to 1.9 eV a molecule (47% to 57% of the mean size). Their spread doesn't show this error, and how it's shared among the steps is unknown.", "A random 75 early fragments were searched again, about three times as hard and from another seed. In rev-vdW-DF2 that found a state over 0.1 eV lower (3% of a mean formation energy) in 6 of them, by at most 0.8 eV. The larger ones among them had had about 50 to 65 starts on PET-MAD, where later ones have 112."], "first_starts_that_became_something_else_on_PET-MAD": {"Ru(CH2CCH2)(CH2)*": 3, "RuH(CH2CCH2)(CH)*": 1, "Ru(CH2CCH)(CH)* + 2 H*": 1}, "formation_energy_eV": {"reaction": "Ru(solid) + 4 CH4(g) → Ru(tmm)* + 5 H2(g)", "rev-vdW-DF2": 3.88, "r²SCAN+rVV10": 4.13, "optB88-vdW": 3.92, "RPBE": 5.25, "range": "1.37 eV, 32% of their mean size (0.25 eV without RPBE)", "signs": "agree"}, "in_rev-vdW-DF2": {"bonded": "Ru to 2 Al and 2 Ru; C to 1 Ru (×2); C to 2 Ru; H to 1 Ru", "bonds_to_the_slab_Å": {"Ru1–Ru(s)": [2.32, 2.4], "Ru1–Al(s)": [2.47, 3.06], "C5–Ru(s)": [2.18], "C6–Ru(s)": [2.28, 2.29], "H8–Ru(s)": [1.95], "C9–Ru(s)": [2.22]}, "own_bonds_Å": {"Ru1–C2": 2.06, "C2–C5": 1.51, "C5–C6": 1.46, "C6–H8": 1.16, "C5–C9": 1.44}, "bader_charge_e": -0.9, "bader_charges_e": {"Ru1": -0.29, "C2": -0.22, "C5": -0.08, "C6": -0.28, "C9": -0.14}, "work_function_eV": {"clean": 4.91, "with_it": 4.18}, "d_band_centre_of_the_bonded_atoms_when_clean_eV": -0.83, "largest_move_of_a_slab_atom_Å": 0.35, "wavenumbers_cm-1": "86 106 140 155 206 227 316 336 357 402 460 534 559 730 741 816 902 963 987 1011 1034 1113 1265 1276 1338 1358 1438 2344 2818 2883 2984 3009 3083", "poses_and_their_eV_above_it_on_the_structures_mesh": [["Ru to 2 Al and 2 Ru; C to 1 Ru (×2); C to 2 Ru; H to 1 Ru", 0.0], ["Ru to 2 Al and 2 Ru; C to 1 Ru (×3)", 0.12], ["Ru to 2 Al and 2 Ru; C to 1 Ru (×2); C to 1 Al and 1 Ru", 0.19]], "structure_Å": "Ru1 0.00 0.00 1.68; C2 -1.18 1.33 2.72; H3 -1.74 0.62 3.36; H4 -0.34 1.76 3.31; C5 -2.10 2.45 2.29; C6 -3.49 2.21 1.90; H7 -4.23 2.84 2.41; H8 -3.81 1.10 1.98; C9 -1.77 3.84 2.42; H10 -2.54 4.52 2.79; H11 -0.76 4.11 2.72; Al(s) -1.49 0.93 -0.05; Al(s) 2.05 -1.58 0.07; Ru(s) -0.58 -1.62 0.00; Ru(s) 1.25 0.94 -0.04; Ru(s) -2.31 3.35 0.32; Ru(s) -4.04 0.97 0.05"}, "run_times": ["a search for a fragment's poses with the learned potential PET-MAD (75 atoms): 461 s on 16 vCPUs (AMD EPYC).", "relaxations with a learned potential, and not DFT (75 atoms): 13 s on one shared H100.", "rev-vdW-DF2 relaxation of a slab, 6 runs (64 to 75 atoms): 22 to 184 s each on 16 vCPUs (AMD EPYC, Intel Xeon).", "rev-vdW-DF2 single point on a slab, with a search for lower electronic states, 3 runs (64 to 75 atoms): 40 to 566 s each on 16 vCPUs (Intel Xeon).", "r²SCAN+rVV10 single point on a slab, with a search for lower electronic states, 2 runs (64 to 75 atoms): 60 to 75 s each on 16 vCPUs (AMD EPYC).", "optB88-vdW single point on a slab, with a search for lower electronic states, 2 runs (64 to 75 atoms): 54 to 61 s each on 16 vCPUs (Intel Xeon).", "RPBE single point on a slab, with a search for lower electronic states, 2 runs (64 to 75 atoms): 22 to 24 s each on 16 vCPUs (AMD EPYC, Intel Xeon).", "rev-vdW-DF2 force constants of an adsorbate by finite differences in the DFT code, 2 runs (75 atoms): 320 to 995 s each on 16 vCPUs (AMD EPYC, Intel Xeon)."]}